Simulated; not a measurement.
{"formula": "CsBi3Se5", "space_group": "Pnma", "property": "the gap and the moments in a hybrid functional", "method": {"name": "a hybrid functional, starting from the crystal as relaxed in r²SCAN+rVV10", "program": "dft", "settings": {"hybrid": "PBE0"}, "run_in": "PBE0", "as_run": ["The DFT code calculated the crystal as relaxed in r²SCAN+rVV10, with no atom moved, in PBE0, which has 25% exact exchange at every range, with the rest of exchange and correlation from PBE."], "in_general": "Bands and any moments are made self-consistent in the hybrid from the ground state's magnetic order, with atoms held and without spin–orbit coupling. The less a crystal screens, the more exact exchange it needs. In our tests against 125 nonmagnetic solids' measured gaps, HSE06 was mostly nearer where PBE0 gave under 5 eV, which averaged 0.5 too wide. PBE0 was nearer above. Beyond 6.5 eV both fell short. The DFT code gives the levels and the moments, and our own scripts find the band edges among them.", "caveats": ["Spin–orbit coupling, which is left out, may narrow this gap. In our tests on 266 insulators with bismuth, pooled over methods from PBE and r²SCAN to hybrids and G₀W₀, it took 0.45 eV off the gap in the median, and up to 1.7."]}, "notes": ["The DFT code calculated the crystal as relaxed in r²SCAN+rVV10, with no atom moved, in PBE0, which has 25% exact exchange at every range, with the rest of exchange and correlation from PBE."], "structure": {"cell": {"a": 22.584, "b": 4.148, "c": 12.421}, "sites": [["Cs", "4c", 0.2124, 0.25, 0.0108], ["Bi", "4c", 0.0252, 0.25, 0.1369], ["Bi", "4c", 0.1237, 0.25, 0.6968], ["Bi", "4c", 0.4254, 0.25, 0.9078], ["Se", "4c", 0.0623, 0.25, 0.9151], ["Se", "4c", 0.1558, 0.25, 0.4733], ["Se", "4c", 0.3004, 0.25, 0.2541], ["Se", "4c", 0.387, 0.25, 0.695], ["Se", "4c", 0.4805, 0.25, 0.1392]], "relaxed_in": "r²SCAN+rVV10", "starting_structure": "a measured one from the Crystallography Open Database"}, "values": {"band_gap_by_PBE0_in_eV": 2.04}, "notes_on_the_results": {"notes": ["Band gap (PBE0): 2.04 eV, indirect, from a point near k = (0, 0.17, 0.24) to the zone-boundary point k = (0, 0, 0.5). At their nearest, the two edges' k-points lie 0.30 Å⁻¹ apart. The least direct gap is 2.15 eV, at the zone-boundary point k = (0.5, 0, 0.5). Spin–orbit coupling, which is left out, may narrow this gap. In our tests on 266 insulators with bismuth, pooled over methods from PBE and r²SCAN to hybrids and G₀W₀, it took 0.45 eV off the gap in the median, and up to 1.7. r²SCAN+rVV10's own gap is 1.25 eV, and its least direct gap is 1.38 eV. Here k is in the reciprocal axes of the conventional cell."]}, "run_times": {"this_calculation": ["PBE0 single point with band energies (36 atoms, 6 k-points, bands at 8 k-points): 1.8 min on 32 vCPUs (AMD EPYC)."]}}